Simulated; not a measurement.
{"reaction": "[VO(H₂O)₅]²⁺ + C₂H₃O₂⁻ ⇌ [VO(C₂H₃O₂)(H₂O)₄]⁺ + H₂O", "what": "Binding of C₂H₃O₂⁻, to give V(IV) with 1 × acetate, at a net charge of +1", "ligand": {"name": "acetate", "as_a_neutral_molecule": "C₂H₄O₂", "SMILES_without_its_movable_protons,_and_with_its_donors_numbered": "[O-:1]C(C)=[O:2]"}, "about": "An equilibrium in water at 25 °C and infinite dilution, of the sort that decides what wet etches, cleans and polishes dissolve and keep in solution. A complex here has one central atom, and is given in its lowest form found, with whatever number of bound waters that has. Ions and ligands are crossed to fill series, so many of these species would really precipitate, polymerise or react further, or form too slowly to be seen, and none of that is considered.", "series": ["Binding of C₂H₃O₂⁻, to give M(IV) with 1 × acetate, at a net charge of +1", "Binding of L, with a charge of −1, to give V(IV) with 1 × L, at a net charge of +1", "Binding of C₂H₃O₂⁻, to give V(IV) with n × acetate, at a net charge of +2 − n"], "method": {"solvent": "There are two models of the water, both inside a continuum. The fuller one gives each solute 12 explicit outer waters, beyond any that are bound to its centre. The other has no outer waters. The continuum has no hydrogen bonds, and hydrates small or highly charged ions too weakly, so without outer waters a reaction that neutralises charge is often too favourable by many powers of ten.", "structures": "The learned potential OrbMol-v2, with a cheap continuum and corrections from DFT, searched the number of bound waters, the donors, the protons' places, the shape and the conformation. The lowest forms were then relaxed in B3LYP-D4 by PySCF, in C-PCM water with SMD's radii, with def2-SVP on H to F, def2-TZVP on heavier atoms (less the main groups' f functions), and diffuse functions on N, chalcogens and halogens. They were ranked by their free energy in ωB97M-V, the main method, less 8 kJ/mol for each bound water, which is our estimate of its gain from outer waters. The lowest was given outer waters, as were any close second and any likely form with one or two more bound waters, which may last only among outer ones. The lowest of those was then taken, by that method and the potential's vibrations, or by DFT's own where those were in doubt. It's used in every method. The model with no outer waters uses the form from which that cluster was begun, which needn't be its own lowest. Except under its clusters, a species is described below as it is with no outer waters.", "outer_waters": "The learned potential searched about 250 arrangements of the outer waters on that form, and B3LYP-D4 relaxed the whole of the likeliest cluster in which the solute keeps its protons and ligands. Its vibrations are from one-sided differences of DFT's forces, less the potential's estimate of their anharmonic error. A solute X has the chemical potential of X(H₂O)₁₂, less that of (H₂O)₁₂ at a twelfth of the liquid's concentration. One minimum so stands for the liquid's many arrangements. Bound waters may come off as it relaxes, which leaves more than 12 outer ones, and those further ones are subtracted at water's own chemical potential. The solute's conformation isn't searched again among the waters, so it may keep an inner hydrogen bond that they would really open. A free ligand, or an ion with only water's ligands, usually has the mean of two or three independent searches. Any CCSD(T) value with outer waters is ωB97M-V's, plus what CCSD(T) changes in the reaction without them, in which each proton is for this counted as H₃O⁺ less H₂O. There is none if a species has another form among the waters.", "free_energies": "All methods share the terms for nuclear motion: a rigid rotor with B3LYP-D4's unscaled harmonic vibrations, from differences of its forces, with Grimme's free-rotor entropy for modes under about 100 cm⁻¹. Small imaginary wavenumbers, which waters' nearly free turns often give, count as real. The terms include the spin's multiplicity and the symmetry number, which for a complex and its clusters is that of its donors on the nearest ideal polyhedron, halved if it's chiral and its ligand isn't. A linear complex has the whole molecule's, if that is larger. Other forms, conformers and orbital degeneracy aren't counted. Solutes are at 1 mol/L, and water is the pure liquid.", "energies": "Final energies are single points by PySCF, in the def2-TZVPD basis with density fitting, in SMD's continuum of water at 25 °C, with SMD18's radii for Br and I and at least 2 Å for each metal. Elements past Kr have def2's scalar-relativistic core potentials, and there is no other relativity, no spin–orbit coupling and no counterpoise correction. The second continuum is C-PCM, with 1.2 times the van der Waals radii (1.32 Å for H, and at least 2.4 Å for metals) and no surface tensions. The values in a vacuum are on the same structures. There most ions with two or more negative charges don't bind their last electrons, which only the basis holds in. Open shells are unrestricted. Several fillings of the centre's open shell were tried where its levels lie close.", "water": "With outer waters, a water molecule's chemical potential is the step from (H₂O)₁₂ to (H₂O)₁₃, by the means of about 16 searches of each. Without them, it's that of one molecule in the continuum, at 55.34 mol/L.", "properties": "Charges, spins and Wiberg's bond orders are of ωB97M-V's orbitals in SMD, in intrinsic atomic orbitals that are built on the free atoms' Hartree–Fock orbitals. The frontier levels are that calculation's too, where the lowest empty one is often a diffuse state, and the dipole is about the centre of mass.", "tests": "Of 464 species that were searched again with twice the starts, 13 came out over 14 kJ/mol lower with outer waters, which is 2.5 powers of ten in a constant, and 13 as much higher. The largest fall was 25 kJ/mol. Of 925 searches of outer waters on ions that had several, 1 ended over 25 kJ/mol above their middle one, or the lower of two. Such a stray is left out, but wouldn't be noticed in a complex with a ligand, which nearly always has only one. In 189 reactions with no outer waters, ωB97M-V/def2-QZVPPD was 2.9 kJ/mol from the main method on average (4.2% of their free energies' mean size). In 189 reactions with no outer waters, ωB97M-V by Psi4 was 0.9 kJ/mol from the main method on average (1.3% of their free energies' mean size).", "runs": "The runs below include those on rival forms, whose warnings needn't apply to the forms that are used."}, "doubts": ["Some of these results are doubtful; see the notes after them."], "results": [{"model": "with 12 outer waters", "equation": "[VO(H₂O)₅]²⁺ + C₂H₃O₂⁻ ⇌ [VO(C₂H₃O₂)(H₂O)₄]⁺ + H₂O", "known_error": "Against 553 binding constants that were measured, or follow from measured constants, ωB97M-V's values with 12 outer waters were 2.5 powers of ten off on average (50% of their mean size), with a mean error of +1.8. The other methods' average misses were: PBE0-D3(BJ) 3.3, r²SCAN-D4 2.9, CCSD(T) 2.5 (on 131). Between like-charged cases that differ only in the ion or the ligand, the 2741 changes were off by 67% of their measured mean size, and 92% of the 1754 of a power of ten or more had the right sign. Within one oxidation state, the 2708 changes were off by 67% of their measured mean size, and 92% of the 1736 of a power of ten or more had the right sign. The check of ωB97M-V, whose marks were 2 powers of ten, 50% and 85%, was missed. For the 270 with a ligand that we class, like this one, as binding by one donor, the mean error was +0.3, with a standard deviation of 1.9. For the 137 with this case's charges, the mean error was +1.3, with a standard deviation of 2.0. For the 6 with this ion, the mean error was +0.5, with a standard deviation of 1.4. For the 17 with this ligand, the mean error was +0.6, with a standard deviation of 1.3.", "scatter": "Independent searches of one solute's outer waters scatter by about 6 kJ/mol, which here is a standard deviation of about 1.3 in the value.", "log₁₀ K of binding": {"ωB97M-V": 5.1, "PBE0-D3(BJ)": 5.6, "r²SCAN-D4": 5.5}, "agreement": "The 3 methods agree in sign, and span 0.5, or 10% of ωB97M-V's value. They share the structures and the model of the water, whose errors aren't in that spread."}, {"model": "with no outer waters", "equation": "[VO(H₂O)₅]²⁺ + C₂H₃O₂⁻ ⇌ [VO(C₂H₃O₂)(H₂O)₄]⁺ + H₂O", "known_error": "Against 553 binding constants that were measured, or follow from measured constants, ωB97M-V's values with no outer waters were 9.3 powers of ten off on average (185% of their mean size), with a mean error of +9.3. The other methods' average misses were: PBE0-D3(BJ) 10.0, r²SCAN-D4 10.1, LC-ωPBE-D3(BJ) 10.4, CCSD(T) 9.1 (on 188). Between like-charged cases that differ only in the ion or the ligand, the 2741 changes were off by 121% of their measured mean size, and 93% of the 1754 of a power of ten or more had the right sign. Within one oxidation state, the 2708 changes were off by 120% of their measured mean size, and 93% of the 1736 of a power of ten or more had the right sign. The check of ωB97M-V, whose marks were 2 powers of ten, 50% and 85%, was missed. For the 270 with a ligand that we class, like this one, as binding by one donor, the mean error was +6.9, with a standard deviation of 5.1. For the 137 with this case's charges, the mean error was +7.7, with a standard deviation of 4.2. For the 6 with this ion, the mean error was +13.8, with a standard deviation of 3.5. For the 17 with this ligand, the mean error was +5.8, with a standard deviation of 2.4.", "log₁₀ K of binding": {"ωB97M-V": 12.3, "PBE0-D3(BJ)": 13.3, "r²SCAN-D4": 14.0, "LC-ωPBE-D3(BJ)": 12.3}, "agreement": "The 4 methods agree in sign, and span 1.7, or 14% of ωB97M-V's value. They share the structures and the model of the water, whose errors aren't in that spread.", "in_another_continuum": {"ωB97M-V in C-PCM": 19.3}}], "free_energy's_parts_kJ_per_mol": {"ωB97M-V energy in a vacuum": -993.9, "ωB97M-V SMD solvation": 903.3, "B3LYP-D4 nuclear motion, with spin and symmetry": 20.2, "total with no outer waters": -70.3, "ωB97M-V change to the model with outer waters": 41.3, "total with 12 outer waters": -29.0}, "species": [{"species": "[VO(H₂O)₅]²⁺", "spin": "doublet", "spins_tried": ["doublet"], "ωB97M-V_⟨S²⟩": 0.769, "coordination_number": 6, "shape": "octahedral", "opposite_each_other": ["H₂O and H₂O", "H₂O and H₂O", "H₂O and O"], "bonds_to_the_centre": [{"donor": "O", "B3LYP-D4_lengths_Å": [1.573], "ωB97M-V_bond_orders": [2.19]}, {"donor": "H₂O", "B3LYP-D4_lengths_Å": [2.045, 2.05, 2.056, 2.06, 2.234], "ωB97M-V_bond_orders": [0.35, 0.34, 0.34, 0.34, 0.18]}], "ωB97M-V_charges_e": {"V": 1.46, "H₂O, on average": 0.19, "O": -0.43}, "ωB97M-V_spin_on_the_centre": 1.16, "most_positive_proton": {"on": "O", "ωB97M-V_charge_e": 0.454, "B3LYP-D4_bond_length_Å": 0.973}, "ωB97M-V_levels_eV": {"highest filled": -10.952, "lowest empty": -0.241}, "ωB97M-V_dipole_D": 12.25, "ωB97M-V_SMD_solvation_energy_kJ_per_mol": -1002.0, "B3LYP-D4_zero_point_energy_kJ_per_mol": 335.9, "symmetry_number": 4, "searched": {"relaxations by the learned potential": 396, "constitutions ranked by DFT": 13, "forms that DFT began to relax": 12}, "other_forms": [{"form": "[VO(H₂O)₄]²⁺", "spin": "doublet", "shape": "square pyramidal", "donors": {"H₂O": 4, "O": 1}, "free_energy_above_it_with_no_outer_waters_kJ_per_mol": {"ωB97M-V": 27.4, "PBE0-D3(BJ)": 23.2, "r²SCAN-D4": 28.2, "LC-ωPBE-D3(BJ)": 22.7}}], "its_clusters_with_outer_waters": [{"hydrogen_bonds_given_to_the_outer_waters": 10, "hydrogen_bonds_taken_from_them": 0, "ωB97M-V_charge_on_them_e": 0.78, "B3LYP-D4_bonds_to_the_centre_Å": {"O": [1.588], "H₂O": [2.02, 2.03, 2.058, 2.071, 2.228]}, "ωB97M-V_chemical_potential_less_that_with_no_outer_waters_kJ_per_mol": -55.7}, {"hydrogen_bonds_given_to_the_outer_waters": 9, "hydrogen_bonds_taken_from_them": 1, "ωB97M-V_charge_on_them_e": 0.7, "B3LYP-D4_bonds_to_the_centre_Å": {"O": [1.583], "H₂O": [2.028, 2.031, 2.039, 2.042, 2.388]}, "ωB97M-V_chemical_potential_less_that_with_no_outer_waters_kJ_per_mol": -37.8}, {"hydrogen_bonds_given_to_the_outer_waters": 10, "hydrogen_bonds_taken_from_them": 2, "ωB97M-V_charge_on_them_e": 0.74, "B3LYP-D4_bonds_to_the_centre_Å": {"O": [1.584], "H₂O": [2.012, 2.02, 2.05, 2.074, 2.325]}, "ωB97M-V_chemical_potential_less_that_with_no_outer_waters_kJ_per_mol": -48.5}]}, {"species": "C₂H₃O₂⁻", "spin": "singlet", "ωB97M-V_most_negative_donor's_charge_e": -0.8, "ωB97M-V_levels_eV": {"highest filled": -9.431, "lowest empty": 1.207}, "ωB97M-V_dipole_D": 5.56, "ωB97M-V_SMD_solvation_energy_kJ_per_mol": -301.2, "B3LYP-D4_zero_point_energy_kJ_per_mol": 126.5, "symmetry_number": 1, "searched": {"relaxations by the learned potential": 132, "constitutions ranked by DFT": 1, "forms that DFT began to relax": 1}, "its_clusters_with_outer_waters": [{"hydrogen_bonds_given_to_the_outer_waters": 0, "hydrogen_bonds_taken_from_them": 5, "ωB97M-V_charge_on_them_e": -0.38, "ωB97M-V_chemical_potential_less_that_with_no_outer_waters_kJ_per_mol": -10.3}, {"hydrogen_bonds_given_to_the_outer_waters": 0, "hydrogen_bonds_taken_from_them": 6, "ωB97M-V_charge_on_them_e": -0.39, "ωB97M-V_chemical_potential_less_that_with_no_outer_waters_kJ_per_mol": -15.6}, {"hydrogen_bonds_given_to_the_outer_waters": 0, "hydrogen_bonds_taken_from_them": 5, "ωB97M-V_charge_on_them_e": -0.39, "ωB97M-V_chemical_potential_less_that_with_no_outer_waters_kJ_per_mol": -14.6}]}, {"species": "[VO(C₂H₃O₂)(H₂O)₄]⁺", "spin": "doublet", "spins_tried": ["doublet"], "ωB97M-V_⟨S²⟩": 0.766, "coordination_number": 6, "shape": "distorted octahedral", "opposite_each_other": ["H₂O and H₂O", "H₂O and O", "H₂O and carboxyl O of C₂H₃O₂"], "bonds_to_the_centre": [{"donor": "carboxyl O of C₂H₃O₂", "B3LYP-D4_lengths_Å": [1.963], "ωB97M-V_bond_orders": [0.47]}, {"donor": "O", "B3LYP-D4_lengths_Å": [1.582], "ωB97M-V_bond_orders": [2.12]}, {"donor": "H₂O", "B3LYP-D4_lengths_Å": [2.028, 2.068, 2.089, 2.304], "ωB97M-V_bond_orders": [0.38, 0.32, 0.3, 0.15]}], "ωB97M-V_charges_e": {"V": 1.43, "C₂H₃O₂": -0.55, "H₂O, on average": 0.15, "O": -0.49}, "ωB97M-V_spin_on_the_centre": 1.14, "most_positive_proton": {"on": "O", "ωB97M-V_charge_e": 0.449, "B3LYP-D4_bond_length_Å": 0.972}, "ωB97M-V_levels_eV": {"highest filled": -10.261, "lowest empty": 0.153}, "ωB97M-V_dipole_D": 13.67, "ωB97M-V_SMD_solvation_energy_kJ_per_mol": -369.0, "B3LYP-D4_zero_point_energy_kJ_per_mol": 404.4, "symmetry_number": 1, "searched": {"relaxations by the learned potential": 176, "constitutions ranked by DFT": 23, "forms that DFT began to relax": 9}, "other_forms": [{"form": "[VO(C₂H₃O₂)(H₂O)₃]⁺", "spin": "doublet", "shape": "square pyramidal", "donors": {"carboxyl O of C₂H₃O₂": 1, "O": 1, "H₂O": 3}, "free_energy_above_it_with_no_outer_waters_kJ_per_mol": {"ωB97M-V": 8.3, "PBE0-D3(BJ)": 4.0, "r²SCAN-D4": 9.7, "LC-ωPBE-D3(BJ)": 3.9}}], "B3LYP-D4_harmonic_wavenumbers_cm⁻¹": "33 39 69 88 101 129 144 161 164 167 186 198 218 236 253 264 275 317 367 397 402 406 450 468 485 550 571 614 649 669 689 732 937 1021 1040 1046 1049 1334 1403 1411 1422 1542 1555 1577 1588 1619 2812 3048 3129 3171 3727 3729 3754 3775 3803 3806 3829", "B3LYP-D4_atoms_Å": "V 0.000 0.000 0.000; O -1.805 0.769 -0.063; C -2.833 0.543 -0.818; C -4.073 1.323 -0.473; O -2.819 -0.267 -1.767; H -4.385 1.064 0.551; H -3.841 2.399 -0.482; H -4.885 1.106 -1.177; O 0.017 0.590 1.982; O -0.397 -1.058 -1.684; O -1.012 -1.838 0.953; O 1.586 -1.275 0.471; O 0.913 1.142 -0.603; H 0.493 0.034 2.622; H -0.838 0.817 2.387; H -0.236 -2.016 -1.662; H -1.385 -0.898 -1.877; H -1.703 -2.249 0.409; H -1.425 -1.677 1.817; H 2.329 -1.304 -0.156; H 1.326 -2.197 0.642", "its_clusters_with_outer_waters": [{"hydrogen_bonds_given_to_the_outer_waters": 7, "hydrogen_bonds_taken_from_them": 3, "ωB97M-V_charge_on_them_e": 0.46, "B3LYP-D4_bonds_to_the_centre_Å": {"carboxyl O of C₂H₃O₂": [2.002], "O": [1.592], "H₂O": [2.039, 2.05, 2.082, 2.192]}, "ωB97M-V_chemical_potential_less_that_with_no_outer_waters_kJ_per_mol": -28.5}], "the_first_cluster's_B3LYP-D4_atoms_Å": "V 0.000 0.000 0.000; O -1.592 1.186 0.258; C -2.789 1.114 -0.202; C -3.831 1.919 0.528; O -3.104 0.401 -1.186; H -4.012 1.437 1.503; H -3.455 2.933 0.728; H -4.771 1.961 -0.036; O 0.408 0.402 1.969; O -0.836 -0.744 -1.704; O -1.284 -1.521 0.917; O 1.373 -1.566 0.023; O 1.028 1.025 -0.654; H 1.159 -0.130 2.343; H -0.350 0.336 2.613; H -0.856 -1.748 -1.827; H -1.783 -0.405 -1.698; H -1.886 -2.146 0.444; H -1.056 -1.932 1.779; H 1.997 -1.538 -0.764; H 1.022 -2.497 0.076; O 0.337 -3.152 -4.607; H 0.623 -2.221 -4.459; H 1.158 -3.653 -4.729; O -0.819 -2.517 3.464; H 0.134 -2.538 3.640; H -1.116 -1.620 3.746; O -1.540 -4.690 1.710; H -2.188 -4.280 1.098; H -1.408 -4.020 2.410; O -4.999 -1.602 -0.999; H -5.627 -1.422 -0.283; H -4.438 -0.795 -1.056; O -1.577 0.120 3.744; H -1.492 0.665 4.568; H -2.453 0.317 3.379; O 2.945 -1.381 -2.094; H 2.317 -1.076 -2.793; H 3.282 -2.234 -2.408; O 2.529 -1.151 2.537; H 2.327 -1.495 1.641; H 2.379 -1.899 3.136; O 0.564 -4.126 0.070; H -0.146 -4.401 0.709; H 1.267 -4.790 0.136; O -2.945 -3.297 -0.307; H -3.739 -2.760 -0.547; H -2.426 -3.402 -1.130; O -0.853 -3.327 -2.145; H -0.412 -3.399 -3.028; H -0.246 -3.727 -1.480; O 0.961 -0.572 -3.818; H 0.998 0.232 -4.358; H 0.258 -0.424 -3.146; O -1.304 1.612 6.002; H -1.155 1.070 6.793; H -0.532 2.200 5.961"}], "notes_on_the_results": {"doubts": ["[VO(H₂O)₅]²⁺: In a cluster with outer waters: It has an imaginary wavenumber of 115i cm⁻¹, which was counted as real, so it may not be a minimum."]}, "run_times": ["a search by a learned potential (OrbMol-v2, with a cheap continuum), with single points by B3LYP-D4 in C-PCM water in PySCF, 4 runs (3 to 20 atoms): 18 to 168 s each on 8 vCPUs (AMD EPYC, Intel Xeon).", "relaxation of the likeliest forms by B3LYP-D4 in C-PCM water, in PySCF, 4 runs (17 to 21 atoms): 170 to 1,058 s each on 8 vCPUs (AMD EPYC).", "a search by a learned potential (OrbMol-v2, with a cheap continuum), with single points and forces by B3LYP-D4 in C-PCM water in PySCF, 2 runs (17 to 21 atoms): 227 to 926 s each on 8 vCPUs (AMD EPYC).", "relaxation of the likeliest forms by B3LYP-D4 in C-PCM water, in PySCF, 2 runs (3 to 7 atoms): 17 to 29 s each on 4 vCPUs (AMD EPYC).", "vibrations by B3LYP-D4 in C-PCM water, in PySCF, 2 runs (3 to 7 atoms): 5 to 31 s each on 4 vCPUs (AMD EPYC).", "def2-TZVPD single points in PySCF, in four functionals in SMD water, and in ωB97M-V also in C-PCM and a vacuum, 11 runs (3 to 21 atoms): 11 to 1,239 s each on 4 vCPUs (AMD EPYC).", "vibrations by B3LYP-D4 in C-PCM water, in PySCF, 5 runs (14 to 21 atoms): 173 to 574 s each on 16 vCPUs (AMD EPYC, Intel Xeon).", "a search of outer waters by a learned potential (OrbMol-v2, with a cheap continuum), 7 runs (43 to 57 atoms): 577 to 1,381 s each on 32 vCPUs (AMD EPYC).", "relaxation with outer waters by B3LYP-D4 in C-PCM water, in PySCF, 6 runs (43 to 53 atoms): 378 to 2,000 s each on 16 vCPUs (AMD EPYC, Intel Xeon).", "vibrations with outer waters by B3LYP-D4 in C-PCM water, in PySCF, 16 runs (43 to 57 atoms): 1,061 to 2,949 s each on 32 vCPUs (AMD EPYC, Intel Xeon).", "def2-TZVPD single points in PySCF, in three functionals in SMD water, 3 runs (53 atoms): 1,450 to 1,956 s each on 16 vCPUs (AMD EPYC, Intel Xeon).", "def2-TZVPD single points in PySCF, in three functionals in SMD water, 3 runs (43 atoms): 897 to 1,159 s each on 8 vCPUs (AMD EPYC).", "relaxation with outer waters by B3LYP-D4 in C-PCM water, in PySCF (57 atoms): 1,427 s on 32 vCPUs (AMD EPYC).", "def2-TZVPD single points in PySCF, in three functionals in SMD water (57 atoms): 1,410 s on 32 vCPUs (Intel Xeon)."]}